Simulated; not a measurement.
{"formula": "CuFeO(PO4)", "space_group": "Pnma", "property": "relaxed structure and formation energy", "method": {"name": "r²SCAN+U (U = 2.5 eV on Fe)", "program": "dft", "known_error": "On oxides and halides with a U in our tests, it missed measured formation enthalpies by 0.03 eV per atom and volumes by 1% on average. Its competing phases and elements may have used any of our builds. Put on one zero, their energies agreed within 0.13 meV per atom in nine of ten, but about one magnetic run in fifty ended in another state."}, "notes": ["A learned potential took the relaxation's first steps, and DFT finished it. No distortion of lower symmetry was looked for, except any that an order of spins or orbitals brings, so the crystal may be unstable against one.", "The hull is built from a list of measured and predicted phases of these elements, in the same method. Most of those were relaxed by a learned potential and then loosely by DFT, which in a few left the potential's cell as it was.", "The energies of the metals with a U, and of O₂, F₂ and Cl₂, each have a shift that is fitted to measured formation enthalpies.", "A label such as O1 counts that element's sites, in the structure's order.", "The formation energy is relative to fcc Cu, Fe's fitted energy, black P (measured enthalpies usually start from red P or else from white P, which lies higher) and O₂'s fitted energy.", "Our list of phases has no other structure of this formula, so none was compared.", "r²SCAN binds monovalent Cu in oxides too weakly against divalent Cu and the metal, by about 0.1 eV for each Cu atom in our test against measurement. So it makes Cu₂O unstable against CuO and Cu, though the real one is stable.", "Its gap is called direct or indirect in the zone of the magnetic cell, which is twice as large as the crystal's primitive cell and folds its bands.", "r²SCAN+U can choose the wrong magnetic order, or give one to a crystal that really has none."], "caution": "Some of these results are doubtful; see the notes after them.", "structure": {"cell": {"a": 7.584, "b": 6.407, "c": 7.144}, "sites": [["Cu", "4a", 0, 0, 0], ["Fe", "4c", 0.1757, 0.25, 0.287], ["P", "4c", 0.3921, 0.25, 0.8691], ["O", "4c", 0.0687, 0.25, 0.5313], ["O", "4c", 0.2364, 0.25, 0.0042], ["O", "4c", 0.4152, 0.25, 0.3699], ["O", "8d", 0.1236, 0.5564, 0.2399]], "relaxed_in": "r²SCAN+U (U = 2.5 eV on Fe)", "before_relaxation": {"source": "a measured one from the Crystallography Open Database", "space_group": "Pnma", "cell": {"a": 7.515, "b": 6.395, "c": 7.172}, "sites": [["Cu", "4a", 0, 0, 0], ["Fe", "4c", 0.1732, 0.25, 0.2877], ["P", "4c", 0.389, 0.25, 0.8692], ["O", "4c", 0.0657, 0.25, 0.5291], ["O", "4c", 0.2306, 0.25, 0.0032], ["O", "4c", 0.4114, 0.25, 0.3692], ["O", "8d", 0.125, 0.5564, 0.2411]]}}, "values": {"formation_energy_eV_per_atom": -1.873, "energy_above_hull_meV_per_atom": 0, "band_gap_eV": 1.46, "gap_is_direct": false, "least_direct_gap_eV": 1.53, "density_g_per_cm3": 4.41, "volume_Å3_per_atom": 10.85, "magnetic_order": "antiferromagnetic", "kind_of_order_is_decided_in_this_method": true, "net_moment_μB_per_formula_unit": 0.0, "dimensions_of_bonding": 3, "is_polar": false, "nearest_neighbours_Å": {"P–O": 1.52, "Fe–O": 1.91, "Cu–O": 1.96}, "neighbours": {"Cu": "6 O (2 at 1.96, 2 at 1.99 and 2 at 2.40 Å)", "Fe": "6 O at 1.91 to 2.27 Å [FeO₆ octahedron, uneven bonds, angles 73 to 104°]", "P": "4 O (2 at 1.52 and 2 at 1.55 Å)", "O1": "1 P at 1.52 Å and 1 Fe at 1.92 Å (P–O–Fe 143°)", "O2": "1 P at 1.52 Å, 1 Fe at 2.07 Å (P–O–Fe 142°) and 2 Cu at 2.40 Å", "O3": "2 Fe at 1.91 and 2.27 Å and 2 Cu at 1.96 Å", "O4": "1 P at 1.55 Å, 1 Cu at 1.99 Å and 1 Fe at 2.03 Å"}, "shortest_distances_of_other_pairs_Å": {"Cu–Fe": 2.92, "Cu–Cu": 3.2, "Fe–Fe": 3.83}, "lowest_mixture_of_other_formulas": [{"formula": "FePO4", "space_group": "P-1", "share_of_atoms": 0.75, "formation_energy_eV_per_atom": -2.197, "structure_is_from": "the Materials Project"}, {"formula": "CuO", "space_group": "C2/c", "share_of_atoms": 0.25, "formation_energy_eV_per_atom": -0.845, "structure_is_from": "the Materials Project"}], "energy_above_that_mixture_meV_per_atom": -14}, "measured": ["Measured at an unlisted temperature: a = 7.515 Å, b = 6.395 Å and c = 7.172 Å (The European Physical Journal B 22, 429, 2001; COD 1525967). The relaxed volume is 0.7% larger. In the measured cell, the relaxed fractional coordinates put every atom within 0.05 Å of its measured place.", "Measured: volume 10.77 Å³/atom (diffraction)."], "notes_on_the_results": {"notes": ["Through its 6 O, Cu shares faces with 2 Fe, edges with 2 Cu, and corners with 2 Fe and 4 P. Through its 6 O, Fe shares faces with 2 Cu, and corners with 2 Cu, 2 Fe (Fe–O–Fe 132°) and 4 P. Through its 4 O, P shares corners with 4 Cu and 4 Fe.", "The FePO₄ in the mixture lies 17 meV per atom below a measured form, which is in space group P3_121 (COD 1518115).", "The relaxed crystal is itself among the listed phases, one from the Materials Project, and the Materials Project or the COD lists a sample in its space group.", "In its magnetic order, a distortion shifts atoms by up to 0.02 Å, which is averaged out in the structure that is given. Before that averaging, half of Cu has 6 O (4 at 1.96 to 1.99 and 2 at 2.39 to 2.43 Å) and half has 6 O (4 at 1.95 to 1.99 and 2 at 2.40 to 2.41 Å).", "Occupations of the d shells' natural orbitals, out of 1 for each spin, with U = 2.5 eV on Fe: Fe, majority 1.00 × 2, 0.99 × 3 and minority 0.26, 0.20, 0.12, 0.11, 0.08.", "The crystal has moments on Cu, which has no U, and in our tests on such compounds the gap in r²SCAN+U was typically a third of HSE06's."]}, "run_times": {"relaxation_and_ground_state": ["The learned potential PET-OMat, first guess at the structure, which DFT may not use (32 atoms): 8 s on 4 vCPUs (Intel Xeon).", "r²SCAN+U single point, 7 runs (32 atoms): from 14 s (36 k-points, light settings) to 33 s (36 k-points, spin-polarised) on 4 vCPUs (AMD EPYC), summing to 2.2 min.", "r²SCAN+U single point, 23 runs (spin-polarised): from 11 s (32 atoms, 36 k-points, light settings) to 32 s (64 atoms, 16 k-points, light settings) on 16 vCPUs (AMD EPYC), summing to 8.7 min.", "r²SCAN+U relaxation, 3 runs (spin-polarised): from 19 s (32 atoms, 36 k-points, 6 steps) to 57 s (64 atoms, 18 k-points, 6 steps) on 16 vCPUs (AMD EPYC), summing to 99 s.", "r²SCAN+U single point, 6 runs (64 atoms, spin-polarised): from 19 s (18 k-points, light settings) to 65 s (60 k-points) on 16 vCPUs (AMD EPYC), summing to 2.8 min.", "r²SCAN+U relaxation (64 atoms, 18 k-points, spin-polarised, 6 steps): 47 s on 16 vCPUs (AMD EPYC).", "r²SCAN+U single point with band energies, 3 runs (64 atoms, 60 k-points, spin-polarised): from 2.3 min (bands at 29 k-points) to 2.5 min (bands at 30 k-points) on 16 vCPUs (AMD EPYC), summing to 7.2 min.", "Together these used 5.8 vCPU-hours."]}}